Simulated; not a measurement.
{"formula": "Na2LaTcN4", "space_group": "Pmn2_1", "property": "refractive index and optical absorption", "method": {"name": "r²SCAN by independent particles, moved to HSE06's gap, without excitons, local fields, phonons or spin–orbit coupling", "program": "dft", "known_error": "In our tests on 54 crystals with direct gaps over 1.2 eV, it missed the refractive index measured below the gap by 3% on average, while Abbe numbers were about a quarter too high, and absorption near the edge was often only half the measured."}, "notes": ["r²SCAN misplaces the f levels of La, so the transitions from or to them are unreliable.", "The onsets share the error of HSE06's gap. In our tests on 150 semiconductors to which it gave 1 to 4 eV, HSE06 missed the measured gap by 0.3 eV on average, and was up to about 1 eV too narrow in ionic ones.", "Coordinates of k are in the reciprocal axes of the conventional cell.", "The remaining notes are on the crystal's structure and ground state.", "The gap in r²SCAN is typically 20 to 30% too narrow, by our tests."], "structure": {"cell": {"a": 7.12, "b": 6.783, "c": 5.556}, "sites": [["Na", "4b", 0.2404, 0.145, 0], ["La", "2a", 0, 0.3795, 0.4908], ["Tc", "2a", 0, 0.6846, 0.0265], ["N", "2a", 0, 0.4213, 0.965], ["N", "2a", 0, 0.6973, 0.3473], ["N", "4b", 0.2131, 0.8008, 0.9201]], "relaxed_in": "r²SCAN", "starting_structure": "a calculated one from the Alexandria database"}, "values": {"refractive_index_at_long_wavelengths": 2.38, "electronic_permittivity": 5.66, "refractive_index_at_589_nm": 2.57, "refractive_index_at_589_nm_by_polarisation": {"along a": 2.73, "along b": 2.45, "along c": 2.52}, "birefringence_at_long_wavelengths": 0.207, "birefringence_at_589_nm": 0.278, "abbe_number": 8.3, "onset_of_direct_absorption_at_1_per_μm_eV": 3.09, "onset_above_band_gap_eV": 0.05, "onset_of_direct_absorption_at_10_per_μm_eV": 3.17, "direct_absorption_at_589_nm_per_μm": 0, "efficiency_of_an_ideal_solar_cell_0.5_μm_thick_by_direct_absorption_percent": 3.5}, "ground_state": {"method": "r²SCAN", "program": "dft", "energy_above_hull_meV_per_atom": 8, "magnetic_order": "none"}, "notes_on_the_results": {"notes": ["Every transition is moved up by 0.70 eV, which makes the least direct gap 3.09 eV, as in HSE06. The band gap in HSE06 is 3.04 eV, and without phonons nothing is absorbed between the two.", "The transition across r²SCAN's least direct gap, at a point near k = (0.47, 0.27, 0.42), is weak: its Kane energy 2|p|²/m is 0.05 eV, as a mean over polarisations (0.14 along a, 0.01 along b and 0.01 along c). The first transition at that point whose mean Kane energy is 1 eV or more lies 0.50 eV higher. But absorption is strong just above that gap, so the transition across the least direct gap doesn't describe the edge.", "Up to 10 eV, the mean ε₂, smoothed by 0.1 eV, has 5 peaks, of which the lowest in energy and the most prominent are 7.5 at 3.7 eV, 6.2 at 4.9 eV, 5.8 at 6.1 eV and 7.5 at 7.0 eV.", "Sunlight (AM1.5G) offers 1.7 mA/cm² above the band gap of 3.04 eV, of which a film 500 nm thick on a mirror, with no reflection at its front, absorbs 1.4. With only the radiative loss of a perfect absorber with that gap, a film's efficiency would be 3.5%."]}, "run_times": {"this_property": ["HSE06 single point with band energies (16 atoms, 36 k-points, bands at 11 k-points): 38 s on 16 vCPUs (Intel Xeon).", "r²SCAN single point with independent-particle optics (16 atoms, 72 k-points, 36-point k-mesh for the optics, 153 bands, k·p interpolation between the k-points): 2.1 min on 4 vCPUs (Intel Xeon).", "r²SCAN single point with independent-particle optics (16 atoms, 72 k-points, 1 k-point for the optics, 59 empty bands): 76 s on 4 vCPUs (Intel Xeon).", "Together these used 24 vCPU-minutes."]}}